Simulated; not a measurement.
{"material": "Two layers of GaS, parallel, under a vertical pressure of 2 GPa", "series": ["Two layers of GaS, parallel: the vertical pressure changes"], "method": "Plane-wave PAW DFT in VASP, with static nuclei and a dipole correction, for a free-standing stack. It's relaxed in r²SCAN+rVV10 at 480 eV and 12×12 k-points, and again in each of rev-vdW-DF2, optB86b-vdW and LDA, on that method's own lattice. The lattice is the lone layer's. HSE06-D3(BJ) gives single points on the r²SCAN+rVV10 structures, at 350 eV and 9×9 k-points. Levels are generalised Kohn–Sham ones, on the mesh and the lines of symmetry, or for HSE06 on its mesh and at the main method's edges and valleys. Spin–orbit coupling is left out unless it's named, and starts with spin were tried in r²SCAN+rVV10. Each layer's type of structure is assumed, and it may never have been made in that form. The whole upper layer is shifted along the cell's long diagonal, and at each shift only its mean place in the plane is held. Each stacking keeps its symmetry, which in the hollows is threefold. Barriers and stresses are read from a Fourier series through those energies and slopes. The pressure is a constant force on the outermost atoms, whose work the energies include. Real bilayers switch by moving their walls, so the barrier gives no coercive field. The FFT grids are set by hand, so that compared runs share them, and VASP warns wherever one is under its accurate size.", "definitions": "In the eclipsed stacking the facing anions lie over each other, and the hollow ones are a third and two thirds of the cell's long diagonal from it. A stacking's letters are its planes' sites from the bottom, with capitals for the anions and a space between layers. Two layers are parallel if the sites run the same way from the first plane of each to its second. The binding energy is against the layers alone on the same lattice, per area of one interface, and a spacing is between the facing planes of atoms. The potential's step is the electrostatic potential in the vacuum above less that below, and so is positive where the dipole points up. An electron's vacuum level is that much higher below than above. The polarisation is the dipole per area, which is ε₀ times the step. The moved electrons are those that cross the middle of a gap as the layers are put together.", "known_errors": ["Against measurements, r²SCAN+rVV10's mean absolute error, as a share of their mean, is 16% for the steps of BN's and four dichalcogenides' parallel stacks of 2 to 6 layers (chiefly Wang et al., arXiv:2108.07659, and Cao et al., arXiv:2407.20303; 14 values, mostly too low; 18% in changes between like cases, with 13 of 16 the right way; mark met); 2.8% for a BN bilayer's steps up to 1.7 GPa (arXiv:2609.30491; 5 values, mostly too high; 13% in changes between like cases, with 10 of 10 the right way; mark met); 6% for the splittings at K between the layers of WSe₂ (2 values; 36% in changes between like cases, with 1 of 1 the right way; mark met); 7% for bilayers' shear modes (10 values, mostly too low; 29% in changes between like cases, with 4 of 4 the right way; mark met); 6% for their breathing modes (7 values, mostly too low; 48% in changes between like cases, with 5 of 5 the right way; mark met); 51% for a shear wall's width in WS₂ (Weston et al., arXiv:1911.12664, who don't define it; 1 value, too high; mark missed); 0.3% for hexagonal layers' lattice constants, against their bulk crystals' (11 values, mostly too high; 2.2% in changes between like cases, with 53 of 53 the right way; mark met); 1.6% for the distances between layers' middles, against their bulk crystals' (13 values, mostly too high; 3.4% in changes between like cases, with 67 of 67 the right way; mark met). The marks are our own, and were set beforehand.", "Barriers and binding energies weren't checked against measurements. In an early sample of these bilayers, the bridge's energy differs from the RPA's by 6% (40 cases, and 30% at worst) in r²SCAN+rVV10, and by 77% (40 cases, mostly above, and 124% at worst) in HSE06-D3(BJ). Neither the RPA nor HSE06-D3(BJ) has its own spacings, on which that energy depends steeply.", "The LDA has no long-range dispersion. Its binding energies in an early sample of bilayers differ from r²SCAN+rVV10's by 34% (144 cases, mostly below, and 50% at worst).", "In an early sample, Quantum ESPRESSO differs from VASP by 7% (47 cases, mostly below, and at worst −9.9 against +1.9 mV) in the step, and 11% (56 cases, mostly below, and 18% at worst) in the bridge's energy. Each such percentage is the sum of the differences' sizes over the sum of the values'. A later case can differ by more than the sample's worst.", "A Janus layer's own step differs between the codes through Quantum ESPRESSO's potentials, which were made for PBE. In one MoSSe layer its step is 11% under VASP's with PseudoDojo's and 5% over with SG15's, while harder potentials move VASP's by under 2%.", "Band edges and gaps weren't checked against measurements. These methods' gaps, HSE06's included, are usually under a free layer's quasiparticle gap."], "layers_from_the_bottom": [{"layer": "GaS", "structure": "of GaSe's type", "r²SCAN+rVV10": {"own_lattice_constant_A": 3.576, "strain_percent": 0.0, "size_of_its_own_step_V": 0.0}}], "symmetry": "The two hollow stackings are each other's mirror images, with the same energy and opposite dipoles. So only the first is listed, and the bridge and the eclipsed stacking have no vertical dipole.", "lattice_constant_A": {"r²SCAN+rVV10": 3.576, "rev-vdW-DF2": 3.6, "optB86b-vdW": 3.592, "LDA": 3.532}, "stackings": {"first hollow": {"sites": "AbbA BccB", "spacing_A": {"r²SCAN+rVV10": 2.922, "rev-vdW-DF2": 2.853, "optB86b-vdW": 2.857, "LDA": 2.756}, "potential's_step_mV": {"r²SCAN+rVV10": -20.5, "rev-vdW-DF2": -28.8, "optB86b-vdW": -28.1, "LDA": -39.8, "HSE06-D3(BJ)": -15.3}, "upward_force_left_on_the_upper_layer_eV_per_A_per_cell": {"HSE06-D3(BJ)": -0.085}, "electrons_moved_up_1e12_per_cm2": {"r²SCAN+rVV10": [1.05]}, "rise_of_the_mean_potential_at_the_atoms_between_the_layers_mV": {"r²SCAN+rVV10": -20.9, "rev-vdW-DF2": -28.8, "rev-vdW-DF2 with spin–orbit coupling": -28.8, "optB86b-vdW": -27.8, "LDA": -40.7, "HSE06": -15.0}, "shear_mode_of_rigid_layers_per_cm": {"r²SCAN+rVV10": 23.1, "rev-vdW-DF2": 23.4, "optB86b-vdW": 23.3, "LDA": 25.0}, "breathing_mode_of_rigid_layers_per_cm": {"r²SCAN+rVV10": 43.8, "rev-vdW-DF2": 43.6, "optB86b-vdW": 43.6, "LDA": 44.8}, "gap_eV": {"r²SCAN+rVV10": 2.209, "rev-vdW-DF2": 1.908, "rev-vdW-DF2 with spin–orbit coupling": 1.907, "optB86b-vdW": 1.936, "LDA": 1.776, "HSE06": 2.682}, "valence_and_conduction_edges_against_the_vacuum_above_eV": {"r²SCAN+rVV10": [-6.048, -3.839], "rev-vdW-DF2": [-6.012, -4.104], "rev-vdW-DF2 with spin–orbit coupling": [-6.01, -4.103], "optB86b-vdW": [-5.986, -4.049], "LDA": [-5.928, -4.152], "HSE06": [-6.351, -3.669]}, "their_places": {"r²SCAN+rVV10": ["0.13 of the way from Γ to K, with 49% and 51% on the layers from the bottom", "M, with 48% and 52% on the layers from the bottom"], "rev-vdW-DF2 with spin–orbit coupling": ["0.17 of the way from Γ to K, with 49% and 51% on the layers from the bottom", "M, with 53% and 47% on the layers from the bottom"], "HSE06": ["0.13 of the way from Γ to K, with 50% and 50% on the layers from the bottom", "M, with 48% and 52% on the layers from the bottom"]}}, "bridge": {"sites": "midway between the hollows", "energy_over_the_first_hollow_meV_per_cell": {"r²SCAN+rVV10": 27.81, "LDA": 30.02, "HSE06-D3(BJ)": 32.98}, "spacing_A": {"r²SCAN+rVV10": 3.023, "LDA": 2.874}, "upward_force_left_on_the_upper_layer_eV_per_A_per_cell": {"HSE06-D3(BJ)": -0.082}}, "eclipsed": {"sites": "AbbA AbbA", "energy_over_the_first_hollow_meV_per_cell": {"r²SCAN+rVV10": 145.38, "optB86b-vdW": 147.49, "LDA": 140.33, "HSE06-D3(BJ)": 170.64}, "spacing_A": {"r²SCAN+rVV10": 3.498, "rev-vdW-DF2": 3.44, "optB86b-vdW": 3.44, "LDA": 3.394}, "upward_force_left_on_the_upper_layer_eV_per_A_per_cell": {"HSE06-D3(BJ)": -0.082}}}, "sliding_between_the_hollows": {"change_in_the_step_from_the_first_to_the_second_mV": {"r²SCAN+rVV10": 40.9, "rev-vdW-DF2": 57.6, "optB86b-vdW": 56.1, "LDA": 79.5, "HSE06-D3(BJ)": 30.5}, "half_the_change_in_polarisation_pC_per_m": {"r²SCAN+rVV10": 0.181, "rev-vdW-DF2": 0.255, "optB86b-vdW": 0.248, "LDA": 0.352, "HSE06-D3(BJ)": 0.135}, "methods_agree_on_that_change's_sign": "yes", "barrier_from_the_lower_hollow_meV_per_cell": {"r²SCAN+rVV10": 27.81, "LDA": 30.02}, "barrier_from_the_lower_hollow_meV_per_A2": {"r²SCAN+rVV10": 2.511, "LDA": 2.778}, "largest_shear_stress_out_of_the_lower_hollow_MPa": {"r²SCAN+rVV10": 613.0, "optB86b-vdW": 620.0, "LDA": 686.0}}, "lone_wall_between_opposite_domains": {"model": "These are worked out from each method's sliding curve and the layer's stiffness, by the continuum Frenkel–Kontorova model of two flat sheets that share the strain, and not from a cell with a wall in it. A shear wall runs along the slip, and a tensile one across it. The width is the slip over its steepest gradient.", "layer's_C11_and_C12_N_per_m": {"r²SCAN+rVV10": [97.3, 22.9], "rev-vdW-DF2": [85.2, 19.5], "optB86b-vdW": [86.4, 20.1], "LDA": [94.0, 22.5]}, "shear_wall's_energy_eV_per_nm": {"r²SCAN+rVV10": 1.044, "rev-vdW-DF2": 0.997, "optB86b-vdW": 0.999, "LDA": 1.068}, "shear_wall's_width_nm": {"r²SCAN+rVV10": 3.14, "rev-vdW-DF2": 2.95, "optB86b-vdW": 2.95, "LDA": 2.89}, "tensile_wall's_energy_eV_per_nm": {"r²SCAN+rVV10": 1.688, "rev-vdW-DF2": 1.605, "optB86b-vdW": 1.612, "LDA": 1.732}, "tensile_wall's_width_nm": {"r²SCAN+rVV10": 5.08, "rev-vdW-DF2": 4.75, "optB86b-vdW": 4.76, "LDA": 4.69}}, "r²SCAN+rVV10_along_the_long_diagonal": {"shift_from_the_eclipsed_stacking_A": [0.0, 1.032, 2.065, 2.581, 3.097], "energy_meV_per_cell": [145.38, 85.82, 0.0, 15.5, 27.81], "spacing_A": [3.498, 3.239, 2.922, 2.977, 3.023], "potential's_step_mV": [0.0, -3.1, -20.5, -13.4, 0.0]}, "r²SCAN+rVV10_structure_in_the_first_hollow": {"cell_A": [[3.0972, -1.7882, 0.0], [3.0972, 1.7882, 0.0], [0.0, 0.0, 27.0]], "fractional_positions": {"S": "0.0000 0.0000 0.2775; 0.0000 0.0000 0.4459; 0.3333 0.3333 0.5541; 0.3333 0.3333 0.7225", "Ga": "0.3333 0.3333 0.3168; 0.3333 0.3333 0.4065; 0.6667 0.6667 0.5935; 0.6667 0.6667 0.6831"}}, "run_times": ["r²SCAN+rVV10 relaxation in VASP, 3 runs (4 atoms): 155 to 464 s each on 8 vCPUs (AMD EPYC).", "r²SCAN+rVV10 relaxation in VASP, 4 runs (4 to 8 atoms): 309 to 728 s each on 16 vCPUs (AMD EPYC).", "r²SCAN+rVV10 relaxation in VASP, 4 runs (8 atoms): 384 to 780 s each on 32 vCPUs (AMD EPYC).", "r²SCAN+rVV10 single point and bands in VASP (8 atoms): 480 s on 32 vCPUs (AMD EPYC).", "r²SCAN+rVV10 single points in VASP (8 atoms): 1,089 s on 16 vCPUs (Intel Xeon).", "rev-vdW-DF2 relaxation in VASP, 6 runs (4 to 8 atoms): 71 to 328 s each on 8 vCPUs (AMD EPYC, Intel Xeon).", "rev-vdW-DF2 relaxation in VASP, 3 runs (8 atoms): 487 to 719 s each on 16 vCPUs (AMD EPYC).", "rev-vdW-DF2 single point and bands in VASP (8 atoms): 130 s on 16 vCPUs (AMD EPYC).", "rev-vdW-DF2 single point and bands with spin–orbit coupling in VASP (8 atoms): 486 s on 32 vCPUs (AMD EPYC).", "rev-vdW-DF2 single points in VASP (8 atoms): 683 s on 8 vCPUs (AMD EPYC).", "optB86b-vdW relaxation in VASP, 6 runs (4 to 8 atoms): 134 to 461 s each on 8 vCPUs (AMD EPYC, Intel Xeon).", "optB86b-vdW relaxation in VASP, 3 runs (8 atoms): 347 to 635 s each on 16 vCPUs (AMD EPYC, Intel Xeon).", "optB86b-vdW single point and bands in VASP (8 atoms): 228 s on 16 vCPUs (AMD EPYC).", "optB86b-vdW single points in VASP (8 atoms): 632 s on 8 vCPUs (AMD EPYC).", "LDA relaxation in VASP, 6 runs (4 to 8 atoms): 32 to 415 s each on 8 vCPUs (AMD EPYC, Intel Xeon).", "LDA relaxation in VASP, 3 runs (8 atoms): 413 to 586 s each on 16 vCPUs (AMD EPYC, Intel Xeon).", "LDA single point and bands in VASP (8 atoms): 136 s on 16 vCPUs (AMD EPYC).", "LDA single points in VASP (8 atoms): 379 s on 8 vCPUs (AMD EPYC).", "HSE06-D3(BJ) single point in VASP, 3 runs (8 atoms): 1,088 to 3,516 s each on 32 vCPUs (AMD EPYC).", "r²SCAN+rVV10 single points with spin in VASP (8 atoms): 958 s on 16 vCPUs (AMD EPYC).", "r²SCAN+rVV10 single points of the layers, together and alone, in VASP (8 atoms): 384 s on 16 vCPUs (AMD EPYC)."]}